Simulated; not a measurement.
{"formula": "K3Mo10O30", "space_group": "C2/m", "property": "relaxed structure and ground state", "method": {"name": "rev-vdW-DF2", "program": "VASP 6.6.1", "in_general": "The crystal is relaxed with density functional theory in VASP, a plane-wave PAW code, using rev-vdW-DF2, a nonlocal van der Waals functional, with spin. DFT starts from a learned potential's guess (PET-MAD or PET-OMat) where that lies near the starting structure, and from the starting structure too where the guess goes far. A few collinear magnetic orders are tried wherever a moment survives, and the relaxation keeps the starting symmetry unless such an order lowers it. All this is at 0 K, for perfectly ordered crystals, without zero-point energy, spin–orbit coupling or a Hubbard U. VASP gives the energies, forces and stresses, and our own optimiser moves the atoms and the cell, with the stress corrected for the finite cutoff."}, "structure": {"cell": {"a": 18.365, "b": 7.563, "c": 9.961, "beta": 118.11}, "sites": [["K", "2a", 0, 0, 0], ["K", "4i", 0.3148, 0, 0.7804], ["Mo", "4i", 0.2737, 0, 0.3266], ["Mo", "8j", 0.0798, 0.2452, 0.4568], ["Mo", "8j", 0.1379, 0.2507, 0.8462], ["O", "4e", 0.25, 0.25, 0], ["O", "4i", 0.0803, 0, 0.4877], ["O", "4i", 0.1415, 0, 0.8308], ["O", "4i", 0.1805, 0, 0.1643], ["O", "4i", 0.2505, 0, 0.4751], ["O", "4i", 0.3446, 0, 0.1889], ["O", "4i", 0.4128, 0, 0.5076], ["O", "8j", 0.0377, 0.253, 0.6466], ["O", "8j", 0.088, 0.2817, 0.9512], ["O", "8j", 0.1009, 0.2476, 0.3077], ["O", "8j", 0.1858, 0.2573, 0.6603]], "relaxed_in": "rev-vdW-DF2", "starting_structure": "a measured one from the Crystallography Open Database", "before_relaxation": {"space_group": "C2/m", "cell": {"a": 18.255, "b": 7.564, "c": 9.894, "beta": 117.6}, "sites": [["K", "2a", 0, 0, 0], ["K", "4i", 0.3118, 0, 0.7803], ["Mo", "4i", 0.2741, 0, 0.3264], ["Mo", "8j", 0.0795, 0.2446, 0.4572], ["Mo", "8j", 0.1385, 0.2501, 0.8463], ["O", "4e", 0.25, 0.25, 0], ["O", "4i", 0.0801, 0, 0.4891], ["O", "4i", 0.1412, 0, 0.8305], ["O", "4i", 0.1809, 0, 0.1633], ["O", "4i", 0.2502, 0, 0.474], ["O", "4i", 0.3437, 0, 0.187], ["O", "4i", 0.4109, 0, 0.5067], ["O", "8j", 0.0379, 0.254, 0.6459], ["O", "8j", 0.0884, 0.2821, 0.9508], ["O", "8j", 0.1014, 0.2444, 0.3085], ["O", "8j", 0.1853, 0.2578, 0.661]]}}, "values": {"volume_Å3_per_atom": 14.19, "density_g_per_cm3": 4.24, "formation_energy_eV_per_atom": -2.136, "band_gap_eV": 0.0, "magnetic_order": "none"}, "measured": ["Measured at an unlisted temperature: a = 18.255 Å, b = 7.564 Å, c = 9.894 Å and β = 117.60° (Zeitschrift für Kristallographie 149, 127, 1979; COD 8103530). The relaxed volume is 0.8% larger. In the measured cell, the relaxed fractional coordinates put every atom within 0.06 Å of its measured place."], "notes_on_the_results": {"notes": ["Relaxed K₃Mo₁₀O₃₀: space group C2/m, 43 atoms in the primitive cell, 14.19 Å³ per atom, 4.24 g/cm³", "Neighbours: K1 has 10 O (4 at 2.85, 2 at 2.93 and 4 at 3.31 Å) [2 more O at 3.70 Å]. K2 has 10 O (7 at 2.69 to 2.93 and 3 at 3.45 to 3.50 Å) [5 more O at 3.82 to 3.90 Å]. Mo1 has 6 O (2 at 1.71 to 1.72, 2 at 1.96 and 2 at 2.29 to 2.33 Å, the nearest two 106° apart) [MoO₆ octahedron, uneven bonds, angles 73 to 106°]. Mo2 and Mo3 have 6 O (5 at 1.70 to 2.05 and 1 at 2.36 to 2.40 Å) [MoO₆ octahedron, uneven bonds, angles 72 to 111°]. O1 and O2 have 2 Mo at 1.88 to 1.90 Å (161 to 180° apart). O3 has 2 Mo at 1.91 Å (168° apart) and 1 K at 3.45 Å. O4 and O5 have 1 Mo at 1.71 to 1.72 Å and 1 K at 2.69 to 2.93 Å. O6, O7 and O8 have 3 Mo (2 at 1.91 to 1.97 and 1 at 2.29 to 2.36 Å, the nearest two 146 to 161° apart). O9 has 1 Mo at 1.70 Å and 2 K at 2.85 and 2.93 Å. O10 has 1 Mo at 1.70 Å and 2 K at 2.84 and 3.31 Å. O11 has 3 Mo (1 at 1.96, 1 at 2.05 and 1 at 2.40 Å, the nearest two 105° apart) and 1 K at 2.86 Å. The shortest Mo–Mo distance is 3.18 Å and K–Mo 3.89 Å.", "Formation energy: −2.136 eV per atom, from bcc K (space group Im-3m), bcc Mo (space group Im-3m) and O₂ molecules.", "Magnetism: no moments. No lower state came from starting with parallel or opposed spins.", "Band gap (rev-vdW-DF2): none, so it is a metal. Its Fermi level lies about 1.2 eV above a gap of about 0.7 eV, with 3 electrons between them for every 43 atoms. The density of states at the Fermi level, averaged over about 0.1 eV, is 0.09 per eV per atom."]}, "run_times": {"this_calculation": ["The learned potential PET-MAD, first guess at the structure, which DFT may not use (43 atoms): 21 s on 4 vCPUs (AMD EPYC).", "VASP, rev-vdW-DF2 single point, 9 runs (43 atoms): from 5.1 min (30 k-points, light settings) to 18 min (100 k-points) on 32 vCPUs (AMD EPYC), summing to 82 min.", "The learned potential PET-OMat, finite-difference Hessian to precondition DFT's relaxation (43 atoms): 15 s on 4 vCPUs (AMD EPYC).", "VASP, rev-vdW-DF2 relaxation (43 atoms, 36 k-points, 6 steps): 41 min on 32 vCPUs (AMD EPYC).", "VASP, rev-vdW-DF2 single point with band energies (43 atoms, 100 k-points, bands at 79 k-points): 29 min on 32 vCPUs (AMD EPYC).", "Together these used 81 vCPU-hours."]}}